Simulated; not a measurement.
{"formula": "SnIrTe", "space_group": "P2_1", "property": "effective masses", "method": {"name": "r²SCAN without spin–orbit coupling or phonons, as the bare bands' conductivity masses, averaged over each edge's carriers at 300 K", "program": "The DFT code and BoltzTraP2 26.3.1", "known_error": "In our tests against HSE06 with spin–orbit coupling, r²SCAN's mean masses were 8% off for the electrons of 12 semiconductors and 13% off for the holes of nine, which were mostly too light."}, "notes": ["A carrier's mass is the harmonic mean over directions.", "The distance to the next band is the least at one k-point, among the states within 0.1 eV of the edge.", "Spin–orbit coupling on its heavy atoms can change the masses markedly.", "Coordinates of k are in the reciprocal axes of the conventional cell.", "The remaining notes are on the crystal's structure and ground state.", "With spin–orbit coupling a gap in r²SCAN is usually too narrow, so it needn't be nearer the real one than the gap without."], "caution": "The crystal's structure or ground state is in some doubt; see the notes after the results.", "structure": {"cell": {"a": 6.708, "b": 6.606, "c": 6.804, "beta": 115.21}, "sites": [["Sn", "2a", 0.1429, 0, 0.1324], ["Sn", "2a", 0.352, 0.4944, 0.4219], ["Ir", "2a", 0.2652, 0.1446, 0.5452], ["Ir", "2a", 0.2793, 0.6477, 0.0387], ["Te", "2a", 0.1496, 0.7702, 0.6282], ["Te", "2a", 0.3414, 0.2757, 0.9317]], "relaxed_in": "r²SCAN", "starting_structure": "a calculated one from the Alexandria database"}, "values": {"electron_mass_mₑ": 1.3, "electron_masses_by_direction_mₑ": {"at 5° from a": 0.7, "at 5° from the normal to the ab plane": 2.0, "along b": 3.2}, "electron_density_of_states_mass_mₑ": 2.1, "effective_density_of_conduction_states_at_300_K_per_cm3": 7.8e+19, "conduction_bottom_at": "zone-boundary point k = (0, 0, 0.5)", "distance_to_the_next_conduction_band_eV": 0.06, "hole_mass_mₑ": 0.43, "hole_masses_by_direction_mₑ": {"at 2° from [10−1]": 0.26, "along b": 0.45, "at 3° from [101]": 1.2}, "hole_density_of_states_mass_mₑ": 1.2, "effective_density_of_valence_states_at_300_K_per_cm3": 3.4e+19, "valence_top_at": "near k = (0.35, 0, −0.34)", "distance_to_the_next_valence_band_eV": 0.15}, "ground_state": {"method": "r²SCAN", "program": "dft", "energy_above_hull_meV_per_atom": 17, "magnetic_order": "none"}, "notes_on_the_results": {"notes": ["The remaining notes are on the crystal's structure and ground state.", "Another structure of this formula, one from Alexandria in space group P2_1/c, lies 15 meV per atom below the crystal.", "Without spin–orbit coupling, a narrow gap in r²SCAN of a compound of Sb, Te, Hg or Tl can be too wide as well as too narrow."]}, "run_times": {"this_property": ["r²SCAN single point with band energies, 6 runs (12 atoms, 96 k-points): from 15 s (bands at 65 k-points) to 51 s (bands at 320 k-points) on 16 vCPUs (AMD EPYC), summing to 3.5 min.", "r²SCAN single point with band energies (12 atoms, 96 k-points, bands at 1 k-point): 42 s on 4 vCPUs (AMD EPYC).", "BoltzTraP2, band interpolation and Boltzmann transport (12 atoms, 5 bands, 670 irreducible k-points): 28 s on 4 vCPUs (AMD EPYC).", "Together these used 60 vCPU-minutes."]}}